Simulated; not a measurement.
{"material": "amorphous Fe₆₈B₂₆Zr₆", "nominal_atomic_percent": {"B": 26.0, "Fe": 68.0, "Zr": 6.0}, "how_its_cells_were_made": "The learned potential PET-OMat-S 1.0 cooled 4 melts of about 100 atoms (starting temperature 2400 to 2700 K) at 66 to 74 K/ps, with its pressure corrected to DFT's, to 45% of their starting temperature, and then to 300 K in a few ps. VASP, in r²SCAN at one k-point, with collinear spin from a ferromagnetic start, then relaxed each glass's atoms and volume at 0 K. So fast a quench leaves more disorder than a real glass has, and the composition may really crystallise or unmix.", "cell": "Number 4 of 4. One cell's values scatter about the glass's.", "atoms_in_the_cell": {"B": 26, "Fe": 68, "Zr": 6}, "structure": {"method": "A learned potential's quench, relaxed in r²SCAN by VASP.", "cubic_cell_side_angstrom": 10.245, "positions_angstrom": {"B": [[9.29, 3.84, 5.17], [4.38, 3.67, 1.37], [6.88, 1.94, 8.84], [3.24, 7.63, 1.12], [0.45, 4.57, 6.03], [7.84, 5.25, 8.48], [2.51, 3.38, 1.16], [5.31, 1.5, 5.99], [3.01, 0.68, 3.44], [6.96, 4.07, 1.42], [8.55, 9.01, 6.93], [1.84, 5.76, 3.4], [4.74, 4.25, 8.07], [6.86, 5.89, 1.35], [4.69, 0.25, 3.07], [0.67, 4.2, 7.7], [1.84, 8.09, 8.36], [4.46, 4.63, 4.49], [9.7, 3.66, 2.44], [7.8, 0.99, 3.5], [8.88, 8.28, 5.41], [0.01, 6.44, 0.73], [2.36, 1.98, 8.44], [4.03, 8.04, 4.91], [0.25, 0.64, 3.79], [8.42, 2.25, 7.93]], "Fe": [[5.57, 4.94, 10.06], [0.74, 4.01, 3.96], [3.93, 6.43, 3.61], [0.15, 2.42, 8.68], [3.8, 1.67, 1.76], [8.97, 0.13, 5.21], [9.31, 2.22, 3.83], [1.42, 2.12, 2.77], [0.15, 8.78, 3.86], [7.2, 8.75, 8.48], [3.08, 2.49, 4.67], [4.18, 10.07, 5.01], [4.98, 2.04, 8.05], [7.51, 6.68, 9.82], [1.75, 6.71, 9.98], [2.02, 7.39, 4.86], [9.45, 0.36, 7.81], [1.36, 10.04, 2.17], [8.78, 5.16, 1.37], [6.09, 5.91, 7.66], [3.38, 5.47, 0.88], [0.18, 0.33, 0.05], [8.57, 6.82, 7.26], [1.77, 10.11, 5.01], [3.79, 3.21, 9.69], [9.81, 5.29, 9.28], [9.07, 7.62, 1.92], [3.11, 4.11, 2.97], [2.73, 3.69, 7.33], [5.21, 7.17, 1.48], [10.2, 2.8, 0.69], [7.18, 0.67, 7.18], [4.81, 3.49, 6.12], [0.44, 8.53, 6.55], [7.88, 8.9, 3.57], [7.03, 6.65, 3.27], [4.41, 9.57, 1.11], [3.64, 0.35, 9.14], [6.48, 0.45, 1.98], [7.99, 4.29, 3.52], [2.05, 1.57, 0.16], [0.99, 4.87, 1.66], [5.95, 0.19, 9.61], [8.19, 0.86, 9.98], [7.63, 2.53, 5.62], [6.71, 3.63, 7.72], [1.34, 7.36, 2.14], [3.17, 8.76, 3.0], [9.14, 0.1, 2.08], [5.93, 2.44, 0.44], [3.35, 5.7, 8.44], [1.49, 0.02, 8.15], [3.19, 1.16, 6.7], [6.48, 5.08, 5.21], [7.09, 8.69, 0.89], [4.15, 6.23, 6.18], [3.09, 8.57, 6.79], [1.66, 4.18, 9.57], [2.39, 4.95, 5.27], [5.46, 4.98, 2.55], [8.06, 2.38, 1.8], [5.54, 8.64, 3.29], [6.39, 0.29, 4.72], [5.09, 9.88, 7.25], [2.16, 9.06, 0.07], [8.06, 3.52, 9.75], [1.06, 6.25, 7.35], [8.96, 4.23, 7.15]], "Zr": [[6.42, 7.94, 5.81], [4.64, 7.84, 9.17], [0.59, 2.08, 6.07], [9.76, 8.29, 9.34], [5.71, 2.6, 3.55], [9.66, 6.25, 4.5]]}}, "density": {"method": "The volume that VASP's r²SCAN gave after the learned potential's quench.", "known_error": "Against 31 measured amorphous metals it was 3% high on average, and its root-mean-square error in a change was 9%.", "g_per_cm3": 7.14}}